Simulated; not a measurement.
{"formula": "Ge", "space_group": "P4_32_12", "property": "surface energy and band edges", "of": {"face": "(0 0 1)", "termination": "Ge, with Ge at 1.77 Å beneath it as cut"}, "method": {"name": "r²SCAN on a slab, with HSE06 for the band edges that are marked so", "program": "dft", "known_error": "In our tests on ten faces, ionisation energies were on average 0.4 eV off in HSE06 and 0.8 in r²SCAN, and up to 1.1 and 1.7 too low (MgO), and seven faces' affinities 0.3 and 0.4 eV off on average, and up to 0.9 and 1.2; the surface energy is untested."}, "notes": ["The band edges are the crystal's own, and leave out the face's states in the gap.", "The cut breaks 11.3 Ge–Ge (2.49 to 2.51 Å) bonds per nm², for the two new faces together.", "The slab is bare and stoichiometric. A learned potential (PET-OMat) chose its cut and starting positions, from which r²SCAN relaxed it, with its middle held. A reconstruction may have been missed.", "The remaining notes are on the crystal's structure and ground state.", "The measured crystal that matches it was made under high pressure, and may be only metastable at normal pressure.", "A real form can lie above another if it is made at high pressure or temperature. DFT can also misrank two forms, as r²SCAN puts rutile above anatase, and hcp Co above bcc."], "caution": "Some of these results are doubtful; see the notes after them.", "values": {"surface_energy_J_per_m2": 1.13, "ionisation_energy_eV": 5.23, "electron_affinity_eV": 4.51, "ionisation_energy_hse06_eV": 5.29, "electron_affinity_hse06_eV": 4.35, "gap_at_face_eV": 0.3, "filled_surface_states_above_valence_top_eV": 0.31, "empty_surface_states_below_conduction_bottom_eV": 0.11, "tensile_surface_stress_averaged_over_directions_N_per_m": 0.8, "outer_atoms_move_out_from_slab_middle_A": {"Ge": {"least": -0.72, "greatest": 0.25}}}, "measured": ["Measured on Ge (cubic, Fd-3m): electron affinity 4 eV.", "Measured on Ge (diamond structure, Fd-3m): electron affinity 4 eV (298 K).", "Measured on Ge (Fd-3m): ionisation energy 4.9 eV (photoemission threshold).", "Measured on Ge (phase not stated): ionisation energy 4.8 eV (photothreshold).", "Measured on Ge (Fd-3m): ionisation energy 4.8 eV (photoelectric threshold).", "Measured on Ge (Fd-3m): surface energy 1.06 J/m² ({111} implied)."], "structure": {"cell": {"a": 5.948, "c": 7.09}, "sites": [["Ge", "4a", 0.0846, 0.0846, 0], ["Ge", "8b", 0.1272, 0.6692, 0.9944]], "relaxed_in": "r²SCAN", "starting_structure": "a measured one from the Crystallography Open Database", "slab": {"atoms": 36, "thickness_A": 21.3, "surface_cell": {"a": 5.95, "b": 5.95, "gamma": 90.0}}}, "ground_state": {"method": "r²SCAN", "program": "dft", "energy_above_hull_meV_per_atom": 177, "magnetic_order": "none"}, "notes_on_the_results": {"notes": ["Relaxing forms new Ge–Ge bonds of 2.77 Å in place of severed ones.", "It moves Ge atoms by up to 1.3 Å, so the values are of a face that has rearranged, and may no longer end as it was cut.", "The final run, on a finer mesh than the relaxation's, leaves forces of up to 0.17 eV/Å, so the moves are rough.", "Another cut of this face gives 1.01 J/m².", "The remaining notes are on the crystal's structure and ground state.", "Another structure of this formula, a measured one (COD 9011999) in space group Fd-3m, lies 176 meV per atom below the crystal.", "At its size, the gap in r²SCAN is typically 20 to 40% too narrow, by our tests, and can be under half the real one."]}, "run_times": {"this_property": ["The learned potential PET-OMat, first guess at the structure, which DFT may not use (12 atoms): 8 s on 4 vCPUs (AMD EPYC).", "The learned potential PET-OMat, screening and relaxations of candidate slabs, 3 runs (at most 128 atoms): from 77 s (1 face) to 5.4 min (13 faces) on 16 vCPUs, summing to 8.0 min.", "r²SCAN relaxation in a fixed cell (36 atoms, 12 k-points, cell with vacuum, 7 steps): 4.7 min on 4 vCPUs (Intel Xeon Platinum 8375C).", "r²SCAN relaxation in a fixed cell (60 atoms, 12 k-points, cell with vacuum, 6 steps): 85 s on 16 vCPUs (AMD EPYC).", "r²SCAN single point, 4 runs: from 15 s (12 atoms, 160 k-points) to 3.2 min (60 atoms, 20 k-points, cell with vacuum) on 4 vCPUs, summing to 5.2 min.", "r²SCAN single point with band energies (60 atoms, 20 k-points, bands at 18 k-points, cell with vacuum): 2.4 min on 16 vCPUs (Intel Xeon).", "r²SCAN single point with band energies (12 atoms, 72 k-points, bands at 1 k-point): 8 s on 4 vCPUs (AMD EPYC 9R45).", "HSE06 single point with band energies (12 atoms, 64 k-points, bands at 4 k-points): 68 s on 16 vCPUs (AMD EPYC).", "r²SCAN single point with band energies (12 atoms, 64 k-points, bands at 1 k-point): 11 s on 4 vCPUs (AMD EPYC).", "r²SCAN single point with band energies, 4 runs (cell with vacuum): from 50 s (36 atoms, 20 k-points, bands at 22 k-points) to 2.6 min (72 atoms, 16 k-points, bands at 16 k-points) on 16 vCPUs, summing to 5.3 min.", "r²SCAN single point, 7 runs: from 12 s (12 atoms, 5×5×5 k-mesh) to 42 s (48 atoms, 4 k-points, cell with vacuum) on 4 vCPUs (AMD EPYC), summing to 2.9 min.", "r²SCAN single point, 8 runs (cell with vacuum): from 12 s (24 atoms, 25 k-points) to 79 s (72 atoms, 16 k-points) on 16 vCPUs (AMD EPYC), summing to 4.0 min.", "HSE06 single point, 5 runs (cell with vacuum): from 44 s (24 atoms, 9 k-points) to 1.8 min (36 atoms, 6 k-points) on 16 vCPUs (AMD EPYC), summing to 6.0 min.", "r²SCAN relaxation in a fixed cell, 8 runs (cell with vacuum): from 27 s (24 atoms, 16 k-points, 7 steps) to 97 s (72 atoms, 9 k-points, 9 steps) on 16 vCPUs (AMD EPYC), summing to 6.9 min.", "Together these used 10 vCPU-hours.", "These runs were for 5 cuts of its faces together."]}}